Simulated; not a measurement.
{"formula": "Ac2O2S", "space_group": "P-3m1", "property": "spin–orbit splittings at the band edges", "method": {"name": "r²SCAN with spin–orbit coupling", "program": "dft", "known_error": "In our tests on 11 semiconductors with no atom heavier than tellurium, r²SCAN's split-off energies were typically 5% under the measured ones (in Carrier and Wei, arXiv:cond-mat/0403409), while its gaps are usually too narrow, and its spin splittings have had only one test against measurement (Sakano et al., arXiv:1205.3005)."}, "notes": ["The bands, and so the gap, were made self-consistent with spin–orbit coupling, with no atom moved.", "The crystal has an inversion, which with time reversal keeps every level twofold, so no band's spins are split.", "The remaining notes are on the crystal's structure and ground state.", "The gap in r²SCAN is typically 20 to 30% too narrow, by our tests."], "values": {"r²SCAN_gap_without_the_coupling_eV": 3.45, "r²SCAN_gap_with_the_coupling_eV": 3.36, "valence_top_at": "A", "conduction_bottom_at": "Γ", "valence_spin_splitting_meV": 0, "valence_spin_splitting_coefficient_α_eV_Å": 0, "conduction_spin_splitting_meV": 0, "conduction_spin_splitting_coefficient_α_eV_Å": 0}, "structure": {"cell": {"a": 4.212, "c": 7.204}, "sites": [["Ac", "2d", "1/3", "2/3", 0.2795], ["O", "2d", "1/3", "2/3", 0.627], ["S", "1a", 0, 0, 0]], "relaxed_in": "r²SCAN", "starting_structure": "a calculated one from the Alexandria database"}, "ground_state": {"method": "r²SCAN", "program": "dft", "energy_above_hull_meV_per_atom": 0, "magnetic_order": "none"}, "notes_on_the_results": {"notes": ["Without the coupling, neither edge is a threefold level that lies clear of the other bands, so no split-off energy is given."]}, "run_times": {"this_property": ["r²SCAN+SOC single point with band energies (5 atoms, 144 k-points, with a search for the band edges over many further k-points): 15 s on 16 vCPUs (AMD EPYC)."]}}